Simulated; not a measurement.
{"formula": "RuAs2", "space_group": "Pnnm", "property": "relaxed structure and ground state", "method": {"name": "revPBE+D3", "program": "dft", "in_general": "The crystal is relaxed with density functional theory in a plane-wave PAW code, using revPBE+D3, with spin. That is revPBE, a GGA functional, with the D3(BJ) correction for dispersion forces. DFT starts from a learned potential's guess (PET-MAD or PET-OMat) where that lies near the starting structure, and from the starting structure too where the guess goes far. A few collinear magnetic orders are tried wherever a moment survives, and the relaxation keeps the starting symmetry unless such an order lowers it. All this is at 0 K, for perfectly ordered crystals, without zero-point energy, spin–orbit coupling or a Hubbard U."}, "values": {"volume_Å3_per_atom": 16.33, "density_g_per_cm3": 8.51, "formation_energy_eV_per_atom": -0.447, "band_gap_eV": 0.44, "least_direct_gap_eV": 0.85, "magnetic_order": "none"}, "structure": {"cell": {"a": 5.413, "b": 6.152, "c": 2.942}, "sites": [["Ru", "2a", 0, 0, 0], ["As", "4g", 0.1689, 0.3653, 0]], "relaxed_in": "revPBE+D3", "starting_structure": "a measured one from the Crystallography Open Database", "before_relaxation": {"space_group": "Pnnm", "cell": {"a": 5.428, "b": 6.183, "c": 2.968}, "sites": [["Ru", "2a", 0, 0, 0], ["As", "4g", 0.17, 0.3666, 0]]}}, "measured": ["Measured at an unlisted temperature: a = 5.428 Å, b = 6.183 Å and c = 2.968 Å (Acta Chemica Scandinavica A 31, 253, 1977; COD 9009914). The relaxed volume is 1.6% smaller. In the measured cell, the relaxed fractional coordinates put every atom within 0.01 Å of its measured place."], "notes_on_the_results": {"notes": ["Relaxed RuAs₂: space group Pnnm, 6 atoms in the primitive cell, 16.33 Å³ per atom, 8.51 g/cm³", "Neighbours: Ru has 6 As (2 at 2.43 and 4 at 2.46 Å) and 2 Ru at 2.94 Å [RuAs₆ octahedron, angles 73 to 107°]. As has 3 Ru (1 at 2.43 and 2 at 2.46 Å) and 1 As at 2.47 Å.", "Formation energy: −0.447 eV per atom, from hcp Ru (space group P6_3/mmc) and grey As (space group R-3m).", "Magnetism: no moments survive from a start with parallel spins.", "Band gap (revPBE+D3): 0.44 eV, indirect, from a point near k = (0.5, 0.5, 0.16) to a point near k = (0, 0, 0.25). The least direct gap is 0.85 eV, at a point near k = (0, 0.24, 0.26). Here k is in the reciprocal axes of the conventional cell."]}, "run_times": {"this_calculation": ["revPBE+D3 single point, 3 runs (6 atoms): from 4 s (90 k-points, spin-polarised) to 7 s (360 k-points) on 4 vCPUs (AMD EPYC), summing to 16 s.", "revPBE+D3 relaxation (6 atoms, 168 k-points, 7 steps): 6 s on 4 vCPUs (AMD EPYC).", "revPBE+D3 single point with band energies, 4 runs (6 atoms, 240 k-points): from 3 s (bands at 10 k-points) to 8 s (bands at 228 k-points) on 4 vCPUs (AMD EPYC), summing to 20 s.", "s-dftd3, D3 dispersion energies at several volumes (6 atoms): 1 s on 4 vCPUs (Intel Xeon).", "Together these used 2.9 vCPU-minutes."]}}